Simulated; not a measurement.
{"formula": "Sr4Sn4O11", "space_group": "Pm", "property": "Mössbauer parameters", "of": {"nucleus": "119Sn"}, "method": {"name": "r²SCAN", "program": "dft", "known_error": "In our tests its isomer shifts missed 27 measured ones by 0.12 mm/s on average, and its splittings were typically a quarter off, and too large for tin(II)."}, "notes": ["The parameters are for atoms at rest. Velocities are for the γ ray of 23.87 keV. The splitting has the sign of eQVzz, for the excited level's tabulated quadrupole moment Q of −132 mb (Stone, IAEA, INDC(NDS)-0833, 2021). A site's number counts its element's sites in the structure's order.", "The isomer shift is against CaSnO₃ or SnO₂, from the density at the nucleus by a straight line that is fitted to the measured shifts of 27 sites. How well it ranks similar crystals hasn't been tested.", "Spin–orbit coupling is left out, which can move the gradients at and beside Sn. In our tests it moved some heavy elements' by next to nothing, and Bi's in Bi₂Se₃ by over half.", "The remaining notes are on the crystal's structure and ground state.", "The gap of an oxide of Zn, Cd, In or tetravalent Sn in r²SCAN is often half the real one."], "values": {"sites": {"Sn1": {"isomer_shift_mm_per_s": 0.14, "quadrupole_splitting_mm_per_s": 0.35, "Vzz_1e21_V_per_m2": -4.27, "asymmetry": 0.1, "Vzz_axis": "towards a neighbouring O"}, "Sn2": {"isomer_shift_mm_per_s": 0.8, "quadrupole_splitting_mm_per_s": 0.37, "Vzz_1e21_V_per_m2": -4.4, "asymmetry": 0.17, "Vzz_axis": "towards a neighbouring O"}}, "mean_isomer_shift_mm_per_s": 0.47}, "structure": {"cell": {"a": 5.796, "b": 7.876, "c": 5.824, "beta": 90.27}, "sites": [["Sr", "1a", 0, 0, 0], ["Sr", "1a", 0.4947, 0, 0.5038], ["Sr", "1b", 0.5007, 0.5, 0.5618], ["Sr", "1b", 0.9846, 0.5, 0.0569], ["Sn", "2c", 0.4938, 0.2506, 0.0311], ["Sn", "2c", 0.997, 0.26, 0.5311], ["O", "1a", 0.5684, 0, 0.0539], ["O", "1a", 0.9301, 0, 0.5417], ["O", "1b", 0.4169, 0.5, 0.0055], ["O", "2c", 0.2144, 0.2208, 0.2479], ["O", "2c", 0.2789, 0.213, 0.7504], ["O", "2c", 0.7117, 0.2925, 0.3091], ["O", "2c", 0.772, 0.2866, 0.8119]], "relaxed_in": "r²SCAN", "starting_structure": "a calculated one from the Open Quantum Materials Database"}, "ground_state": {"method": "r²SCAN", "program": "dft", "energy_above_hull_meV_per_atom": 84, "magnetic_order": "none"}, "notes_on_the_results": {"notes": ["By Löwdin's projections, Sn1's valence shell holds 0.76 s and 1.50 p electrons, of which the p orbital along the axis of Vzz holds 0.50 electrons, and the two across it 0.50 each on average; Sn2's valence shell holds 0.93 s and 1.62 p electrons, of which the p orbital along the axis of Vzz holds 0.65 electrons, and the two across it 0.48 each on average. These counts move charge from anions to cations, so they compare only between sites with like neighbours, and to about 0.03 electron. In our tests an imbalance of under 0.2 electron followed the gradient poorly. In a few test crystals an s electron was worth about +3.6 mm/s of shift, and a p electron −0.4."]}, "run_times": {"this_property": ["r²SCAN single point with electric field gradients (19 atoms, 150 k-points): 16 s on 16 vCPUs (AMD EPYC).", "r²SCAN single point (19 atoms, 150 k-points): 23 s on 16 vCPUs (AMD EPYC).", "Together these used 10 vCPU-minutes."]}}